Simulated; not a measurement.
{"formula": "La2PtGa7", "space_group": "P4mm", "property": "relaxed structure and formation energy", "method": {"name": "r²SCAN", "program": "dft", "known_error": "On alloys and other crystals with few anions or none in our tests, it missed measured formation enthalpies by 0.05 eV per atom and volumes by 1.5% on average. Its competing phases and elements may have used one too. Put on one zero, their energies agreed within 0.13 meV per atom in nine of ten, but about one magnetic run in fifty ended in another state."}, "notes": ["A learned potential took the relaxation's first steps, and DFT finished it. No distortion of lower symmetry was looked for, except any that an order of spins or orbitals brings, so the crystal may be unstable against one.", "The values with spin–orbit coupling rest on a further run, with no atom moved. All the others leave it out.", "The hull is built from a list of measured and predicted phases of these elements, in the same method. Most of those were relaxed by a learned potential and then loosely by DFT, which in a few left the potential's cell as it was.", "In our tests the cohesive energies of 22 transition metals missed by 0.4 eV per atom on average, and a compound carries its elements' errors in proportion.", "The states at the Fermi level are averaged over about 0.1 eV.", "A label such as La1 counts that element's sites, in the structure's order.", "The formation energy is relative to double hcp La, fcc Pt and α-Ga.", "Our list of phases has no other structure of this formula, so none was compared."], "structure": {"cell": {"a": 4.392, "c": 10.457}, "sites": [["La", "1a", 0, 0, 0], ["La", "1b", 0.5, 0.5, 0.4889], ["Pt", "1a", 0, 0, 0.3544], ["Ga", "1a", 0, 0, 0.5894], ["Ga", "1b", 0.5, 0.5, 0.1002], ["Ga", "1b", 0.5, 0.5, 0.8635], ["Ga", "2c", 0.5, 0, 0.2405], ["Ga", "2c", 0.5, 0, 0.7332]], "relaxed_in": "r²SCAN", "before_relaxation": {"source": "a guess, made by putting other elements into another crystal's structure, and relaxing or resizing it with learned potentials", "space_group": "P4mm", "cell": {"a": 4.379, "c": 10.453}, "sites": [["La", "1a", 0, 0, 0], ["La", "1b", 0.5, 0.5, 0.4856], ["Pt", "1a", 0, 0, 0.3555], ["Ga", "1a", 0, 0, 0.5919], ["Ga", "1b", 0.5, 0.5, 0.0973], ["Ga", "1b", 0.5, 0.5, 0.8637], ["Ga", "2c", 0.5, 0, 0.239], ["Ga", "2c", 0.5, 0, 0.7327]]}}, "values": {"formation_energy_eV_per_atom": -0.767, "energy_above_hull_meV_per_atom": 0, "cohesive_energy_eV_per_atom": 4.11, "band_gap_eV": 0.0, "states_at_fermi_level_per_eV_per_atom": 0.26, "unenhanced_sommerfeld_coefficient_mJ_per_K2_per_mol_of_atoms": 0.62, "density_g_per_cm3": 7.91, "volume_Å3_per_atom": 20.17, "magnetic_order": "none", "formation_energy_with_spin_orbit_eV_per_atom": -0.764, "band_gap_with_spin_orbit_eV": 0.0, "states_at_fermi_level_with_spin_orbit_per_eV_per_atom": 0.26, "dimensions_of_bonding": 3, "is_polar": true, "nearest_neighbours_Å": {"Pt–Ga": 2.46, "Ga–Ga": 2.48, "La–Ga": 3.28}, "neighbours": {"La1": "16 Ga at 3.28 to 3.55 Å", "La2": "12 Ga (4 at 3.28, 4 at 3.37 and 4 at 3.40 Å) and 4 Pt at 3.41 Å", "Pt": "5 Ga (1 at 2.46 and 4 at 2.50 Å) and 4 La at 3.41 Å", "Ga1": "1 Pt at 2.46 Å, 4 Ga at 2.66 Å and 4 La at 3.28 Å", "Ga2": "5 Ga (1 at 2.48 and 4 at 2.64 Å) and 4 La at 3.28 Å", "Ga3": "5 Ga (1 at 2.48 and 4 at 2.58 Å) and 4 La at 3.42 Å", "Ga4": "2 Pt at 2.50 Å, 6 Ga (2 at 2.64 and 4 at 3.11 Å) and 4 La (2 at 3.34 and 2 at 3.40 Å)", "Ga5": "8 Ga (2 at 2.58, 2 at 2.66 and 4 at 3.11 Å) and 4 La (2 at 3.37 and 2 at 3.55 Å) [distorted cuboctahedron]"}, "lowest_mixture_of_other_formulas": [{"formula": "La3PtGa10", "space_group": "Pmmm", "share_of_atoms": 0.6, "formation_energy_eV_per_atom": -0.742, "structure_is_by_analogy": true}, {"formula": "LaPtGa3", "space_group": "Cmcm", "share_of_atoms": 0.214, "formation_energy_eV_per_atom": -0.922, "structure_is_by_analogy": true}, {"formula": "La2PtGa10", "space_group": "I4/mmm", "share_of_atoms": 0.186, "formation_energy_eV_per_atom": -0.631, "structure_is_by_analogy": true}], "energy_above_that_mixture_meV_per_atom": -6}, "notes_on_the_results": {"notes": ["The relaxed crystal is itself among the listed phases, one built by analogy with a form of La₂AuGa₇.", "No lower state came from starting with parallel or opposed spins."]}, "run_times": {"relaxation_and_ground_state": ["The learned potential PET-MAD, first guess at the structure, which DFT may not use (10 atoms): 14 s on 4 vCPUs (AMD EPYC).", "r²SCAN single point, 8 runs (10 atoms): from 16 s (192 k-points, light settings) to 32 s (192 k-points, spin-polarised, light settings) on 4 vCPUs (AMD EPYC), summing to 3.2 min.", "r²SCAN single point, 4 runs (20 atoms, spin-polarised, light settings): from 21 s (98 k-points) to 45 s (96 k-points) on 16 vCPUs (AMD EPYC), summing to 2.0 min.", "r²SCAN relaxation, 2 runs (10 atoms): 13 s (196 k-points, 5 steps) and 21 s (432 k-points, 4 steps) on 16 vCPUs (AMD EPYC).", "r²SCAN single point with band energies (10 atoms, 256 k-points, bands at 115 k-points): 17 s on 16 vCPUs (AMD EPYC).", "r²SCAN single point with density of states (10 atoms, 147 k-points, 1,176-point k-mesh for the density of states): 13 s on 16 vCPUs (AMD EPYC).", "r²SCAN+SOC single point with density of states (10 atoms, 147 k-points, 1,176-point k-mesh for the density of states): 52 s on 16 vCPUs (AMD EPYC).", "Together these used 76 vCPU-minutes."]}}